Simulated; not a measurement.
{"formula": "W3MoSe6S2", "space_group": "P3m1", "property": "lattice thermal conductivity", "of": {"temperature_K": 600}, "method": {"name": "the phonons' Boltzmann equation with three-phonon, four-phonon and isotope scattering, and wave-like tunnelling between branches, on forces from r²SCAN+rVV10", "program": "The DFT code, phono3py 4.13 and FourPhonon 1.3, with our own scripts for the force constants", "known_error": "In our test of r²SCAN+rVV10 near 300 K on 14 crystals of layers or chains, and none of molecules, it was typically a factor of 1.4 from the measured value, and mostly too high."}, "notes": ["W and Mo are ordered here on sites with like surroundings, over which a real sample may mix them at random. The conductivity is the ordered model's. Scattering by disorder is left out, so the disordered alloy's may be several times lower, above all where it mixes unlike masses.", "The conductivity is a mean over directions, for the perfect lattice as it is at 0 K, whether or not that survives to this temperature.", "The force constants were fitted to the forces in 118 randomly displaced supercells, with Born charges found by perturbation theory with r²SCAN.", "Across weak bonds the value is the least sure: in three layered crystals, other random supercells moved it by 11 to 24%, and the ratio of the best direction to the worst by up to 37%.", "The strongest bonds set the cubic forces' share, which says little of a loosely held atom.", "The carriers' medians are weighted by the heat that each mode carries, and that of the free path needn't be the product of the other two. These medians follow whichever modes still carry the heat, so more scattering can raise them.", "The carriers' speed along a direction is only its part that way, and the figures that name no direction are of the mean.", "Branches are counted from the lowest at each wavevector.", "The phonons' mesh has 675 wavevectors, and a listed mode's share of the heat is that of all its equivalent wavevectors together. The modes nearest Γ also stand for the longer waves that the mesh misses, so their shares, and those of the lowest frequencies, depend on the mesh.", "The grains' walls are taken to scatter every phonon. The values by axis within one grain include tunnelling.", "An element's sites are numbered in the order in which the structure lists them.", "Wavevectors q are in the reciprocal axes of the conventional cell.", "The values leave out spin–orbit coupling."], "caution": "The crystal's structure or ground state is in some doubt; see the notes after the results.", "structure": {"cell": {"a": 3.266, "c": 25.963}, "sites": [["W", "1a", 0, 0, 0], ["W", "1a", 0, 0, 0.5003], ["W", "1b", "1/3", "2/3", 0.2459], ["Mo", "1b", "1/3", "2/3", 0.7543], ["Se", "1a", 0, 0, 0.1813], ["Se", "1a", 0, 0, 0.3105], ["Se", "1a", 0, 0, 0.69], ["Se", "1a", 0, 0, 0.8187], ["Se", "1b", "1/3", "2/3", 0.4357], ["Se", "1b", "1/3", "2/3", 0.565], ["S", "1b", "1/3", "2/3", 0.059], ["S", "1b", "1/3", "2/3", 0.941]], "relaxed_in": "r²SCAN+rVV10", "starting_structure": "a calculated one from the Alexandria database"}, "values": {"conductivity_W_per_m_K": 23, "conductivity_by_axis_W_per_m_K": {"a": 34, "b": 34, "c": 0.72}, "isotopically_pure_conductivity_W_per_m_K": 25, "conductivity_in_100_nm_grains_W_per_m_K": 12, "conductivity_by_axis_within_one_100_nm_grain_W_per_m_K": {"a": 18, "b": 18, "c": 0.28}, "frequency_below_which_heat_is_carried_in_100_nm_grains_cm-1": {"50%": 90, "90%": 135}, "percent_of_heat_by_the_lowest_three_branches_in_100_nm_grains": 23, "lattice_thermal_diffusivity_mm2_per_s": 11, "isochoric_heat_capacity_MJ_per_m3_K": 2.02, "heat_carriers": {"median_free_path_nm": 94, "median_speed_km_per_s": 2.7, "median_lifetime_ps": 28, "percent_of_heat_capacity_that_carries_half_the_heat": 3.9}, "heat_carriers_along_the_best_direction": {"median_speed_km_per_s": 2.3, "median_lifetime_ps": 27, "percent_of_heat_capacity_that_carries_half_the_heat": 2.4}, "heat_carriers_along_the_worst_direction": {"median_speed_km_per_s": 1.3, "median_lifetime_ps": 120, "percent_of_heat_capacity_that_carries_half_the_heat": 0.03}, "frequency_below_which_heat_is_carried_cm-1": {"50%": 80, "90%": 127}, "percent_of_heat_by_frequency_cm-1": {"0 to 20": 2, "20 to 40": 13, "40 to 60": 16, "60 to 80": 20, "80 to 100": 17, "100 to 120": 18, "120 to 140": 10, "over 140": 5}, "percent_of_heat_by_branch": {"1": 8, "2": 6, "3": 7, "4": 8, "5": 6, "6": 7, "7 to 36": 58}, "modes_that_carry_the_most_heat": [{"branch": 8, "at": "q = (1/15, 0, 0)", "equivalent_wavevectors": 6, "frequency_cm-1": 39, "speed_km_per_s": 4.4, "lifetime_ps": 50, "percent_of_heat": 1.5}, {"branch": 9, "at": "q = (1/15, 1/15, 1/3)", "equivalent_wavevectors": 12, "frequency_cm-1": 64, "speed_km_per_s": 4.0, "lifetime_ps": 43, "percent_of_heat": 1.4}, {"branch": 10, "at": "q = (1/15, 1/15, 1/3)", "equivalent_wavevectors": 12, "frequency_cm-1": 65, "speed_km_per_s": 3.9, "lifetime_ps": 40, "percent_of_heat": 1.1}, {"branch": 11, "at": "q = (1/15, 0, 0)", "equivalent_wavevectors": 6, "frequency_cm-1": 45, "speed_km_per_s": 4.8, "lifetime_ps": 46, "percent_of_heat": 0.9}, {"branch": 1, "at": "q = (1/15, 0, 0)", "equivalent_wavevectors": 6, "frequency_cm-1": 14, "speed_km_per_s": 2.0, "lifetime_ps": 92, "percent_of_heat": 0.9}, {"branch": 11, "at": "q = (2/15, 1/15, 1/3)", "equivalent_wavevectors": 12, "frequency_cm-1": 102, "speed_km_per_s": 3.7, "lifetime_ps": 31, "percent_of_heat": 0.9}, {"branch": 11, "at": "q = (1/15, 2/15, 1/3)", "equivalent_wavevectors": 12, "frequency_cm-1": 102, "speed_km_per_s": 3.7, "lifetime_ps": 31, "percent_of_heat": 0.9}, {"branch": 8, "at": "q = (0, 1/15, 1/3)", "equivalent_wavevectors": 6, "frequency_cm-1": 39, "speed_km_per_s": 3.5, "lifetime_ps": 47, "percent_of_heat": 0.9}], "heat_capacity_weighted_anharmonic_linewidth_percent_of_frequency": 0.48, "cubic_forces_at_classical_thermal_displacements_percent_of_harmonic": 17, "four_phonon_percent_of_heat_carrying_phonons_scattering": 6, "tunnelling_percent_of_conductivity": 0}, "ground_state": {"method": "r²SCAN+rVV10", "program": "dft", "energy_above_hull_meV_per_atom": 12, "magnetic_order": "none"}, "notes_on_the_results": {"notes": ["The conductivity would be 11% higher without four-phonon scattering, and 19% lower in the relaxation-time approximation.", "Our own correction for the longest sound waves, which phono3py's mesh samples poorly, gives 4% of the conductivity.", "By the fitted force constants, the lowest optical mode at Γ is 16 cm⁻¹, moving the atoms mostly perpendicular to c, with 48% of its kinetic energy on Se (11% on Se1 and 11% on Se2), 40% on W (26% on W3) and 11% on Mo; and the lowest mode of the waves that double the cell, at A, is 8 cm⁻¹, moving the atoms mostly perpendicular to c, with 52% of its kinetic energy on W (24% on W2 and 24% on W3) and 45% on Se (11% on Se5 and 10% on Se6). Under 40 cm⁻¹ the fit can be off by tens of cm⁻¹, and can hide a weak instability. A mode can be low because its atoms are heavy, so these shares needn't show which atom is held most loosely.", "A separate calculation of its harmonic spectrum, by frozen waves, found no imaginary mode at its own wavevectors.", "The remaining notes are on the crystal's structure and ground state.", "At its size, the gap in r²SCAN+rVV10 is typically 20 to 40% too narrow, by our tests, and can be under half the real one."]}, "run_times": {"this_property": ["Drawing of randomly displaced supercells: 2 s on 4 vCPUs (AMD EPYC).", "r²SCAN+rVV10 single point, 122 runs: from 7 s (36 atoms, 9 k-points) to 34 s (60 atoms, 12 k-points) on 16 vCPUs (AMD EPYC), summing to 35 min.", "r²SCAN DFPT permittivity and Born charges with their ground state (12 atoms, 225 k-points, further k-points of its own for the field's response): 70 s on 16 vCPUs (AMD EPYC).", "phono3py and FourPhonon, phonon Boltzmann transport with three-phonon scattering and randomly sampled four-phonon processes, after a fit of force constants to given forces (12 atoms, 675 three-phonon q-points): 5.2 min on 16 vCPUs (AMD EPYC).", "Together these used 11 vCPU-hours."]}}